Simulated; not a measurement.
{"formula": "Rb4Y3ScS8", "space_group": "R-3m", "property": "Bader charges", "method": {"name": "r²SCAN+rVV10, with Bader's analysis of the density", "program": "our DFT code", "known_error": "In our tests on over 100 crystals, our DFT code's and VASP's mean charges of an element differed by 0.01 e in the median, and by about 0.3 e at most, in perchlorates, where our DFT code's match a calculation with all the electrons."}, "notes": ["A Bader charge is not an oxidation state: in a salt it's usually smaller, and in an alloy it also counts how the atoms share the space.", "Our own script averages the atoms' charges, and gives any maximum of the density on a bond between two like atoms of a non-metal or metalloid to those atoms.", "The remaining notes are on the crystal's structure and ground state.", "The gap in r²SCAN+rVV10 is typically 20 to 30% too narrow, by our tests."], "values": {"mean_charges_e": {"Rb": 0.8, "Y": 2.03, "Sc": 1.91, "S": -1.4}, "mean_basin_volumes_Å3": {"Rb": 26.8, "Y": 14.5, "Sc": 10.7, "S": 32.3}}, "structure": {"cell": {"a": 7.988, "c": 22.795}, "sites": [["Rb", "3a", 0, 0, 0], ["Rb", "9e", 0.5, 0, 0], ["Y", "9d", 0.5, 0, 0.5], ["Sc", "3b", 0, 0, 0.5], ["S", "6c", 0, 0, 0.2318], ["S", "18h", 0.1611, 0.8389, 0.5634]], "relaxed_in": "r²SCAN+rVV10", "starting_structure": "a calculated one from the Alexandria database"}, "ground_state": {"method": "r²SCAN+rVV10", "program": "our DFT code", "energy_above_hull_meV_per_atom": 9, "magnetic_order": "none"}, "run_times": {"this_property": ["Our DFT code, r²SCAN+rVV10 single point with Bader charges (16 atoms, 100 k-points): 55 s on 4 vCPUs (Intel Xeon)."]}}